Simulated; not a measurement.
{"fragment": "COH", "formula": "CHO", "face": "θ-CuAl₂(101)", "about": "Part of a network of reactions for the thermal atomic layer deposition of CuAl2 on itself. The slab was cut from the crystal at rev-vdW-DF2's lattice (a = 6.044, c = 4.870 Å), and is 6.3 Å thick, with its lowest 42% of atoms held and Al and Cu outermost. In rev-vdW-DF2 its surface energy is 20% above that of the lowest face that was tried, (001), at chemical potentials midway between those of the film's equilibria with its two neighbouring solids. In rev-vdW-DF2's tests of this slab with Cl, CO and an adatom, a finer k-mesh than the energies' moved an energy of adsorption by up to 0.03 eV (2.5%), a wider cell (where the site was the same) by 0.01 eV (1.1%), and more held layers by 0.11 eV (10.4%), where the percentages are of those energies' mean size. By rev-vdW-DF2's static energies this ending would take up more Al even at the film's Al-poor limit, so a lone fragment here binds to a face that would probably be partly covered. The film is taken to be this form of the crystal, though it may grow in another, or be amorphous.", "method": "Plane-wave PAW DFT. rev-vdW-DF2 made the structures and vibrations, from starts that learned potentials proposed, and r²SCAN+rVV10, optB88-vdW and RPBE are single points on those structures. optB88-vdW is close kin to rev-vdW-DF2, so their agreement shows little, and RPBE has no dispersion, so it binds large fragments too weakly. A star marks what is adsorbed. Each fragment is alone in its cell on a clean face, where a film that grows is crowded and rough. Energies are electronic, with no zero-point energy unless they say so. The slab is Al48Cu24, with its lowest 30 atoms held, in a cell of 1.41 nm² by 22.5 Å, with a dipole correction. Its k-mesh is 2×2 shifted for structures and 3×3 shifted for energies, which are extrapolated from a Gaussian smearing of 0.2 eV. Each energy had a search for lower electronic states. rev-vdW-DF2's also tested for a magnet, and the other methods have spin only where it found one. Free molecules and solids were relaxed in rev-vdW-DF2 too, in cells and meshes of their own, and each method has one cutoff for them and the slab. Atoms count as bonded within 1.22 times the sum of their covalent radii plus 0.1 Å, and hollows of different stacking aren't told apart. Wavenumbers are with the slab held still, so by the reduced mass the stretch of a bond to one of its atoms is too low, by up to about half where that atom is much the lighter.", "search": "The learned potential PET-MAD relaxed 40 starts, which were made by docking it at random sites. It then tried 16 changes to the lowest. Another learned potential relaxed 96 more starts. DFT relaxed 5 of the proposed structures.", "known_errors": ["Against 9 binding energies of H, O and small molecules on Ru, Rh and Ir, derived from measurements, the mean absolute error was 0.33 eV (29% of the mean size) in rev-vdW-DF2, 0.49 (43%) in r²SCAN+rVV10, 0.33 (29%) in optB88-vdW and 0.29 (25%) in RPBE. In rev-vdW-DF2, all of them were too strong. RPBE's error is mostly that of NH₃ and two alkanes, which it binds too weakly or not at all. In rev-vdW-DF2, 7 differences between them of over 0.2 eV (0.61 on average) were 25% off, and 100% had the right sign. So rev-vdW-DF2 missed our pass mark (0.2 eV and 25%, with differences under 50% off and 85% right in sign). Trends between faces are barely tested. No measured case had a halogen, a precursor or a large ligand, or was on Mo or a compound.", "A random 75 early fragments were searched again, about three times as hard and from another seed. In rev-vdW-DF2 that found a state over 0.1 eV lower (3% of a mean formation energy) in 6 of them, by at most 0.8 eV. The larger ones among them had had about 50 to 65 starts on PET-MAD, where later ones have 112."], "formation_energy_eV": {"reaction": "CH4(g) + H2O(g) → COH* + 2.5 H2(g)", "rev-vdW-DF2": 2.52, "r²SCAN+rVV10": 2.78, "optB88-vdW": 2.41, "RPBE": 3.33, "range": "0.92 eV, 33% of their mean size (0.37 eV without RPBE)", "signs": "agree"}, "in_rev-vdW-DF2": {"bonded": "C to 4 Al; O to 1 Al", "bonds_to_the_slab_Å": {"C1–Al(s)": [1.98, 2.04, 2.12, 2.48], "O2–Al(s)": [1.98]}, "own_bonds_Å": {"C1–O2": 1.52, "O2–H3": 1.0}, "bader_charge_e": -2.2, "bader_charges_e": {"C1": -1.56, "O2": -1.17, "H3": 0.53}, "work_function_eV": {"clean": 4.6, "with_it": 4.48}, "largest_move_of_a_slab_atom_Å": 0.53, "poses_and_their_eV_above_it_on_the_structures_mesh": [["C to 3 Al; O to 1 Al", 0.0], ["C to 4 Al; O to 1 Al", 0.0], ["C to 3 Al and 1 Cu; O to 1 Al", 0.04], ["C to 2 Al and 1 Cu", 0.27]], "structure_Å": "C1 0.00 0.00 0.04; O2 0.93 0.37 1.18; H3 1.57 -0.39 1.31; Al(s) 1.05 -0.33 -1.77; Al(s) -1.19 1.53 -0.40; Al(s) 1.71 1.80 0.05; Al(s) -0.90 -1.83 -0.06"}, "run_times": ["a search for a fragment's poses with the learned potential PET-MAD (75 atoms): 155 s on 16 vCPUs (AMD EPYC).", "relaxations with a learned potential, and not DFT (75 atoms): 20 s on one shared H100.", "rev-vdW-DF2 relaxation of a slab, 6 runs (72 to 75 atoms): 51 to 164 s each on 16 vCPUs (AMD EPYC, Intel Xeon).", "rev-vdW-DF2 single point on a slab, with a search for lower electronic states, 4 runs (72 to 75 atoms): 18 to 381 s each on 16 vCPUs (AMD EPYC, Intel Xeon).", "r²SCAN+rVV10 single point on a slab, with a search for lower electronic states, 2 runs (72 to 75 atoms): 152 to 237 s each on 16 vCPUs (Intel Xeon).", "optB88-vdW single point on a slab, with a search for lower electronic states, 2 runs (72 to 75 atoms): 28 to 31 s each on 16 vCPUs (AMD EPYC).", "RPBE single point on a slab, with a search for lower electronic states, 2 runs (72 to 75 atoms): 21 to 72 s each on 16 vCPUs (AMD EPYC, Intel Xeon).", "rev-vdW-DF2 force constants of an adsorbate by finite differences in the DFT code (75 atoms): 283 s on 16 vCPUs (Intel Xeon)."]}